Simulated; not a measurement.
{"formula": "ScTi2AlC", "space_group": "P4/mmm", "property": "plasma frequency and Fermi velocity", "method": {"name": "r²SCAN", "program": "The DFT code and BoltzTraP2 26.3.1", "known_error": "In our tests on 28 metals, its plasma frequencies missed the measured ones by 13% in the median and were mostly too high, most of all in the magnets Fe and FeSn, at 1.7 and 2.6 times the measured."}, "notes": ["BoltzTraP2 interpolated the bands from 245 irreducible k-points. The sums over the Fermi surface are at 300 K, without spin–orbit coupling. The plasma frequency is Drude's, unscreened. All electrons are taken to have one mean free path λ, which isn't calculated. Correlations that make electrons heavier are left out."], "values": {"plasma_frequency_eV": 3.48, "rms_fermi_velocity_1e5_m_per_s": 3.64, "resistivity_times_mean_free_path_1e-16_ohm_m2": 14.9, "lowest_plasma_frequency_eV": 3.42, "highest_plasma_frequency_eV": 3.59, "resistivity_times_mean_free_path_along_best_axis_1e-16_ohm_m2": 14.5, "resistivity_times_mean_free_path_along_worst_axis_1e-16_ohm_m2": 15.1}, "structure": {"cell": {"a": 4.209, "c": 4.405}, "sites": [["Sc", "1a", 0, 0, 0], ["Ti", "2e", 0, 0.5, 0.5], ["Al", "1c", 0.5, 0.5, 0], ["C", "1b", 0, 0, 0.5]], "relaxed_in": "r²SCAN", "starting_structure": "a calculated one from the Alexandria database"}, "ground_state": {"method": "r²SCAN", "program": "dft", "energy_above_hull_meV_per_atom": 39, "magnetic_order": "none"}, "notes_on_the_results": {"notes": ["The plasma frequency is 3.42 eV in the ab plane and 3.59 along c, with a root mean square of 3.48. On their own k-mesh, these sums have 0.55 states per eV and atom at the Fermi level.", "The resistivity times λ is 15.1 × 10⁻¹⁶ Ω m² in the ab plane and 14.5 along c, with a harmonic mean of 14.9."]}, "run_times": {"this_property": ["r²SCAN single point with band energies, 3 runs (5 atoms, 588 k-points): from 7 s (bands at 100 k-points) to 11 s (bands at 320 k-points) on 4 vCPUs (AMD EPYC), summing to 27 s.", "BoltzTraP2, band interpolation and Boltzmann transport, 2 runs (5 atoms, 3 bands): 3 s (100 irreducible k-points) and 3 s (245 irreducible k-points) on 4 vCPUs (AMD EPYC).", "Together these used 2.2 vCPU-minutes."]}}